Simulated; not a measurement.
{"formula": "Pd3PtAg", "space_group": "C2/m", "property": "relaxed structure and formation energy", "method": {"name": "r²SCAN", "program": "dft", "known_error": "On alloys and other crystals with few anions or none in our tests, it missed measured formation enthalpies by 0.05 eV per atom and volumes by 1.5% on average. Its competing phases and elements may have used any of our builds. Put on one zero, their energies agreed within 0.13 meV per atom in nine of ten, but about one magnetic run in fifty ended in another state."}, "notes": ["A learned potential took the relaxation's first steps, and DFT finished it. No distortion of lower symmetry was looked for, except any that an order of spins or orbitals brings, so the crystal may be unstable against one.", "The values with spin–orbit coupling rest on a further run, with no atom moved and the spins started along c. All the others leave it out.", "The hull is built from a list of measured and predicted phases of these elements, in the same method. Most of those were relaxed by a learned potential and then loosely by DFT, which in a few left the potential's cell as it was.", "In our tests the cohesive energies of 22 transition metals missed by 0.4 eV per atom on average, and a compound carries its elements' errors in proportion.", "The states at the Fermi level are averaged over about 0.1 eV.", "A label such as Pd1 counts that element's sites, in the structure's order.", "The formation energy is relative to fcc Pd (ferromagnetic in r²SCAN, unlike the real metal; the moments lower that metal by about 10 meV per Pd atom), fcc Pt and fcc Ag.", "Our list of phases has no other structure of this formula, so none was compared.", "The magnetic orders were compared without spin–orbit coupling, which is strong on Pt, and can change which is lowest."], "caution": "Some of these results are doubtful; see the notes after them.", "structure": {"cell": {"a": 17.07, "b": 2.766, "c": 6.744, "beta": 103.58}, "sites": [["Pd", "4i", 0.0152, 0, 0.2231], ["Pd", "4i", 0.1831, 0, 0.3884], ["Pd", "4i", 0.2166, 0, 0.8149], ["Pt", "4i", 0.4154, 0, 0.4195], ["Ag", "4i", 0.3836, 0, 0.9794]], "relaxed_in": "r²SCAN", "before_relaxation": {"source": "a calculated one from the Alexandria database", "space_group": "C2/m", "cell": {"a": 17.252, "b": 2.791, "c": 6.805, "beta": 103.64}, "sites": [["Pd", "4i", 0.0156, 0, 0.2241], ["Pd", "4i", 0.1829, 0, 0.3887], ["Pd", "4i", 0.217, 0, 0.8145], ["Pt", "4i", 0.4155, 0, 0.4184], ["Ag", "4i", 0.3837, 0, 0.98]]}}, "values": {"formation_energy_eV_per_atom": -0.002, "energy_above_hull_meV_per_atom": 52, "cohesive_energy_eV_per_atom": 4.17, "band_gap_eV": 0.0, "states_at_fermi_level_per_eV_per_atom": 1.09, "unenhanced_sommerfeld_coefficient_mJ_per_K2_per_mol_of_atoms": 2.56, "density_g_per_cm3": 13.35, "volume_Å3_per_atom": 15.48, "magnetic_order": "ferromagnetic", "kind_of_order_is_decided_in_this_method": true, "net_moment_μB_per_formula_unit": 1.17, "formation_energy_with_spin_orbit_eV_per_atom": -0.005, "band_gap_with_spin_orbit_eV": 0.0, "states_at_fermi_level_with_spin_orbit_per_eV_per_atom": 1.17, "dimensions_of_bonding": 3, "is_polar": false, "nearest_neighbours_Å": {"Pd–Pt": 2.73, "Ag–Ag": 2.77, "Pd–Pd": 2.77}, "neighbours": {"Pd1": "4 Pt (2 at 2.76 and 2 at 2.79 Å), 4 Pd (2 at 2.77, 1 at 2.82 and 1 at 2.93 Å) and 4 Ag (2 at 2.80 and 2 at 2.82 Å) [anticuboctahedron]", "Pd2": "2 Pt at 2.73 Å, 8 Pd at 2.77 to 2.82 Å and 2 Ag at 2.83 Å [anticuboctahedron]", "Pd3": "7 Pd (2 at 2.77, 3 at 2.80 and 2 at 2.85 Å), 2 Pt at 2.80 Å and 3 Ag (1 at 2.80 and 2 at 2.81 Å) [anticuboctahedron]", "Pt": "8 Pd at 2.73 to 2.80 Å, 3 Pt (2 at 2.77 and 1 at 2.84 Å) and 1 Ag at 2.89 Å [anticuboctahedron]", "Ag": "2 Ag at 2.77 Å, 9 Pd at 2.80 to 2.83 Å and 1 Pt at 2.89 Å [anticuboctahedron]"}, "lowest_mixture_of_other_formulas": [{"formula": "Pd2PtAg", "space_group": "Cmmm", "share_of_atoms": 0.6, "formation_energy_eV_per_atom": -0.066, "structure_is_from": "OQMD"}, {"formula": "Pd6PtAg", "space_group": "Fm-3m", "share_of_atoms": 0.4, "formation_energy_eV_per_atom": -0.036, "structure_is_by_analogy": true}], "energy_above_that_mixture_meV_per_atom": 52}, "notes_on_the_results": {"notes": ["DFT often gives a metal weak moments that the real one lacks, so this one's may not be real.", "Spin–orbit coupling takes its largest spin moment from 0.39 to 0.27 μB."]}, "run_times": {"relaxation_and_ground_state": ["The learned potential PET-MAD, first guess at the structure, which DFT may not use (10 atoms): 8 s on 4 vCPUs (AMD EPYC).", "r²SCAN single point, 2 runs (10 atoms): 28 s (320 k-points, light settings) and 39 s (64 k-points, spin-polarised) on 4 vCPUs (Intel Xeon).", "r²SCAN single point, 18 runs (spin-polarised): from 15 s (10 atoms, 320 k-points, light settings) to 78 s (20 atoms, 160 k-points, light settings) on 16 vCPUs, summing to 11 min.", "r²SCAN relaxation, 2 runs (spin-polarised): 36 s (10 atoms, 320 k-points, 5 steps) and 3.0 min (20 atoms, 360 k-points, 4 steps) on 16 vCPUs (Intel Xeon).", "r²SCAN single point, 24 runs (spin-polarised, light settings): from 76 s (20 atoms, 160 k-points) to 3.3 min (10 atoms, 320 k-points) on 16 vCPUs, summing to 54 min.", "r²SCAN single point with band energies (10 atoms, 720 k-points, bands at 404 k-points, spin-polarised): 52 s on 16 vCPUs (Intel Xeon).", "r²SCAN single point with density of states (10 atoms, 144 k-points, 1,152-point k-mesh for the density of states, spin-polarised): 27 s on 16 vCPUs (Intel Xeon).", "r²SCAN+SOC single point with density of states (10 atoms, 144 k-points, 1,152-point k-mesh for the density of states): 2.4 min on 16 vCPUs (Intel Xeon).", "Together these used 19 vCPU-hours."]}}